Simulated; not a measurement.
{"formula": "AgInS2", "space_group": "R-3m", "property": "point defect", "of": {"defect": "S vacancy"}, "method": {"name": "HSE06 supercell at one k-point, with the atoms held where r²SCAN left them after a search in PBEsol, and corrected for its size", "program": "VASP 6.6.1, with our DFT code for the band gap and the permittivities, and pydefect 0.10.1 for the correction", "known_error": "Seven anion vacancies' levels were 0.5 eV from measured ones on average."}, "notes": ["Charges from +2 to 0 were calculated, in a supercell of 48 atoms whose images lie 10.2 Å apart. There, at one mean-value k-point, away from Γ, VASP relaxed eight defect structures with PBEsol, and then, with r²SCAN, the best at each charge that the defect held. A relaxation stops, often at its first step in the second functional, once it is predicted to gain under 4 meV more in the first or 8 meV in the second, and that gain is counted. One that runs out of steps may have up to 50 meV left. The size correction (after Kumagai and Oba) uses a static permittivity of 17 to 28 by axis. Across a direct gap of only 0.43 eV that permittivity may be too large, and so the correction too small.", "A shallow level's depth isn't the hybrid's own, since the model takes its mass and permittivity from the study in r²SCAN.", "The remaining notes are on the crystal's structure and ground state.", "The measured crystal that matches it was made under high pressure, and may be only metastable at normal pressure.", "A real form can lie above another if it is made at high pressure or temperature. DFT can also misrank two forms, as r²SCAN puts rutile above anatase, and hcp Co above bcc.", "r²SCAN puts Cu's and Ag's filled d levels too high, so such a compound's gap is typically 0.6 to 1.1 eV too narrow, and can close."], "caution": "Some of these results are doubtful; see the notes after them.", "structure": {"cell": {"a": 3.787, "c": 19.266}, "sites": [["Ag", "3a", 0, 0, 0], ["In", "3b", 0, 0, 0.5], ["S", "6c", 0, 0, 0.2442]], "relaxed_in": "r²SCAN", "starting_structure": "a calculated one from the Materials Project"}, "values": {"host_band_gap_eV": 0.91, "stable_charges": [2, 1, 0], "further_charges_may_be_stable": true, "transition_levels": [{"charges": "+2/+1", "above_valence_band_eV": 0.87, "below_conduction_band_eV": 0.04, "kind": "shallow donor"}, {"charges": "+1/0", "above_valence_band_eV": 0.9, "below_conduction_band_eV": 0.01, "kind": "shallow donor"}]}, "ground_state": {"method": "r²SCAN", "program": "our DFT code", "energy_above_hull_meV_per_atom": 44, "magnetic_order": "none"}, "notes_on_the_results": {"notes": ["VASP then ran HSE06 on three of the defect's structures and on the perfect cell, with the atoms held. Those are the states that were stable in r²SCAN or might become so, and the hybrid hasn't tested any other charge. The valence-band top is the perfect cell's highest level, moved by r²SCAN's step from its k-point to the true top, and the gap of 0.9 eV is HSE06's by our DFT code.", "As the Fermi level rises through the gap, the defect's charge goes from +2 to +1, then 0. (+2/+1) is shallow: no deeper state of its electron was found, and a hydrogen-like model with a calculated band mass of 0.43 free-electron masses binds it by roughly 0.04 eV. (+1/0) is shallow: no deeper state of its electron was found, and a hydrogen-like model with a calculated band mass of 0.43 free-electron masses binds it by roughly 0.01 eV. No negative state was found to be stable in the gap.", "Counting from the valence-band top, the study from r²SCAN's energies, in the same gap, has (+2/+1) shallow, about 0.04 eV from the conduction-band bottom by a hydrogen-like model; (+1/0) at 0.87 eV.", "At a charge of +2, its 3 nearest In (at first 2.65 Å away) move about 0.25 Å outwards, and its 3 nearest Ag (at first 2.78 Å away) move by up to 0.2 Å outwards.", "In HSE06 some of the charge is in a band at a charge of +1, so that state is left out.", "No run was made at a negative charge, since the search stops where PBEsol shows no level of the defect's own for more electrons, so such a state isn't ruled out.", "These further numbers aren't settled. A state at a charge of +1 isn't counted, since some of the charge is in a band. If it is counted, then by HSE06's own states, at +2, +1 and 0, (+2/+1) lies 0.36 eV inside the conduction band. The energy of so spread an electron depends on the cell. At its one k-point, the perfect crystal's lowest empty level lies 0.63 eV above the conduction-band bottom, and the electron gains up to 0.14 eV by exchange with itself.", "The remaining notes are on the crystal's structure and ground state.", "The crystal lies 44 meV per atom above another structure of this formula, a measured one (COD 1509402) in space group I-42d."]}, "run_times": {"this_property": ["Our DFT code, r²SCAN single point (4 atoms, 108 k-points): 2 s on 4 vCPUs (AMD EPYC).", "Our DFT code, HSE06 single point with band energies (4 atoms, 196 k-points, bands at 2 k-points): 20 s on 16 vCPUs (AMD EPYC).", "Our DFT code, HSE06 single point (4 atoms, 196 k-points): 10 s on 16 vCPUs (AMD EPYC).", "Our DFT code, r²SCAN single point with band energies (4 atoms, 256 k-points, bands at 4 k-points): 3 s on 4 vCPUs (AMD EPYC).", "Our DFT code, r²SCAN DFPT Γ-point phonons, permittivity and Born charges with their ground state (4 atoms, 500 k-points, 2,916-point k-mesh for the density and further k-points of its own for the field's response): 32 s on 16 vCPUs (AMD EPYC).", "pydefect, finite-size charge corrections, 8 runs: 2 to 3 s each on 4 vCPUs, summing to 18 s.", "Its runs, timed or not, include those on the perfect crystal, and the semilocal search for the defect's structures."]}}